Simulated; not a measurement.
{"title": "Selective deposition: the packing of a layer of OctPO₃H₂ [octylphosphonic acid] on methylated amorphous SiO₂ (a model of SiOCH), with 2.8 Si–CH₃ and 1.4 OH per nm²", "series": [{"series": "Selective deposition: a layer of OctPO₃H₂ [octylphosphonic acid] on each surface", "what_changes": "the surface"}, {"series": "Selective deposition: a layer of each inhibitor on methylated amorphous SiO₂ (a model of SiOCH), with 2.8 Si–CH₃ and 1.4 OH per nm²", "what_changes": "the inhibitor"}], "layer": "a layer of PC₈H₁₈O₃ from OctPO₃H₂, held by O–Si bonds, in place of some of the face's OH", "equation": "OctPO₃H₂ + OH* → PC₈H₁₈O₃* + H₂O", "notation": "A star marks what is bound to the surface.", "method": {"slab": "The slab was cut from a glass that the learned potential PET-MAD-S 1.6 quenched from the melt, and that r²SCAN+rVV10 relaxed to zero stress. Its lower part is held, and the cut bonds there are capped with H or OH. That potential chose which silanols to condense, and CH₃ then took the place of four of the six OH that were left. One OH lies in the open, and the other is sheltered, on a Si that also bears a CH₃. r²SCAN+rVV10 relaxed that, and found none of a learned potential's annealed forms lower. For this record DFT relaxed all but the 34 held atoms of the slab's 109 (Si₂₉C₄H₂₀O₅₆), in a periodic cell of 12.05 by 12.04 Å at 91° (1.45 nm²) that is 37.5 Å high.", "dft": "Plane-wave PAW DFT, with a cutoff of 540 eV (around which the plane waves fade out), the Γ point alone, Gaussian smearing of 0.01 eV and a dipole correction. Each gas is one molecule in a box, at the same cutoff. Structures were converged on r²SCAN+rVV10's own forces, nearly always to 0.04 eV/Å, and to 0.1 unless a doubt says otherwise, by our optimiser, in which a learned potential only chooses the next point. Each energy is then a single point with a search for lower electronic states, magnetic ones included. The values in HSE06-D3(BJ), optB88-vdW, rev-vdW-DF2 and ωB97M-V are such single points on r²SCAN+rVV10's structures, and not those methods' own minima or saddles.", "form": "Its form is the product of a first reaction on the clean face: condensation of its O–H with the face's O–H group. Our rule on r²SCAN+rVV10's rates picked it as the likeliest to last, of the forms that were calculated.", "search": "Molecules were added one at a time, from 189 starts in all, which the potential PET-MAD (PET-MAD-S 1.6, learned from r²SCAN without spin), with D3(BJ) added, relaxed and ranked. In that search each took the lowest site that was left, and the earlier ones kept theirs, though DFT may have preferred other sites at each coverage. The best were also annealed from 450 K with a second learned potential. At each listed coverage DFT took a few steps from the best few of each search, and relaxed the lowest. A lower packing may exist."}, "known_errors": ["This method's transition states missed our check against measurements: r²SCAN+rVV10 put 18 of 19, mostly of small molecules on silicon and metals, lower against the gas than experiments do, and was off by 0.38 eV on average (76% of their mean size, or 3.7 decades in a rate at 250 °C), and rev-vdW-DF2 by 0.30 eV (59%). A second check judged r²SCAN+rVV10's mean errors by pass marks that we fixed beforehand. Its measurements are mostly of small molecules, and its desorptions mostly of weakly bound ones, near 200 K. The 55 free-energy barriers to desorption from metals were 22% off, mostly too high, which passes, but is no better than guessing one value for all (rev-vdW-DF2 was 30% off, mostly too low, and misses). Without Au and Ag r²SCAN+rVV10's error is 32%, which would miss. The 31 on bare oxides and graphite were 18% off, which passes (rev-vdW-DF2 was 29% off, and misses). The 20 prefactors of desorption were 1.5 decades off, mostly too high, which only just passes, but is no better than guessing one value for all. The 16 free-energy barriers to a first reaction on metals were 26% off, mostly too low, which misses (rev-vdW-DF2 was 26% off, mostly too low, and misses). The 14 free-energy barriers to a layer's decomposition on metals were 51% off, mostly too high, which misses, and is no better than guessing one value for all (rev-vdW-DF2 was 50% off, and misses). The worst was four times too high, in a perfect layer that left its fragments no free site, and 3 more layers gave no value. The 10 chances that a precursor reacts at a collision were 4.2 decades off, too high in 8, which misses, and is no better than guessing one value for all (rev-vdW-DF2 was 4.0 decades off, too high in 8, and misses). About half of those references are our estimates from the dose that saturates a face, whereas the calculation is for its best site. The 12 chances that H₂ or CH₄ reacts at a collision with a metal were 1.6 decades off, too high in 12, which passes (rev-vdW-DF2 was 1.0 decades off, too high in 10, and passes). The 43 full layers' densities were 27% off, which misses. On metals the outcome was right for 42 of 43 molecules that react on heating, and 18 of 27 that leave whole, which misses. Another 5 of its slowest cases hadn't ended. No rate was checked for a precursor of Mo, Ru or Hf, on a native oxide, or for any precursor on a layer.", "Of 30 random early layers that were searched again, twice as hard and from another seed, 28 (nine on conductors) were compared in r²SCAN+rVV10, as the other two had since been given another form. The full layer's count changed in 10 (36%), by one molecule in seven and by two in three, so its density is rough. At the same coverage the mean energy of adding moved by 0.05 eV on average (4% of its mean size), either way. The first molecule's moved by over 0.1 eV in five, and by 0.69 eV (32%) at most.", "This is one patch of 1.5 nm² of one glass, whose sites differ from each other and from other patches'. It has strained small rings, and hollows about 5 Å deep. Its methyls are all on top, where a real low-k film also has them inside, and often pores.", "Every molecule takes one form, that of the first on the clean face, and counts only if it lies about as close to the face as that. Later reactions, such as further bonds to the face or cross-links, are left out, as are the barriers to adding each molecule. The cell holds a whole number of molecules, so the density comes in steps of 0.69 per nm². A real layer has disorder and gaps that so small a cell can't show.", "Energies are electronic ones, extrapolated to no smearing, with no zero-point, thermal or entropy terms and no spin–orbit coupling. They hold for this slab and coverage, and the slab's size wasn't varied for this case.", "These are calculated steps on ideal slabs, and no forecast of whether or where a film grows, even where the methods agree. A rule that we built on such steps called 22 of 50 published cases of selective deposition rightly (44%), where always saying “no selectivity” gets 25.", "The SiOCH slab may not be in its lowest form. "], "doubts": ["Some of these results are doubtful; see the notes after them."], "coverages": {"about": "An energy of adding is the equation's, for each molecule that was added since the row before, and is negative where that is favourable. Heights are those of each molecule's top atom above the clean face's four highest heavy atoms. The hidden share and the widest opening (a circle's diameter) are of the molecules' van der Waals spheres, seen from straight above. The spacing is the mean distance to the nearest molecule's foot. Charges are Bader's, for each molecule's largest fragment. All but the energies are r²SCAN+rVV10's.", "in_order": [{"molecules": 0, "per_nm2": 0.0, "protons_on_the_face": {"O–H": 2}, "dipole_e_Å": -0.13, "levels_from_the_vacuum_eV": {"highest_filled": -7.73, "lowest_empty": -1.43}}, {"molecules": 1, "per_nm2": 0.7, "is": "the full layer", "energy_of_adding_eV": {"r²SCAN+rVV10": -0.68, "rev-vdW-DF2": -0.6, "optB88-vdW": -0.91, "HSE06-D3(BJ)": -0.81, "ωB97M-V": -0.79}, "bonds_to_the_face": {"O–Si": {"for_each_molecule": 1.0, "mean_Å": 1.63}}, "heights_Å": [3.7], "spacing_Å": 12.0, "hidden_share": 0.41, "widest_opening_Å": 6.8, "charge_e": -0.84, "protons_on_the_face": {"O–H": 1}, "dipole_e_Å": 0.02, "levels_from_the_vacuum_eV": {"highest_filled": -7.05, "lowest_empty": -1.21}}, {"molecules": 2, "per_nm2": 1.4, "is": "one more than the full layer", "bonds_to_the_face": {"O–Si": {"for_each_molecule": 1.0, "mean_Å": 1.66}}, "heights_Å": [3.7, 4.8], "spacing_Å": 4.8, "hidden_share": 0.85, "widest_opening_Å": 2.1, "charge_e": -0.85, "dipole_e_Å": -0.01, "levels_from_the_vacuum_eV": {"highest_filled": -7.01, "lowest_empty": -1.28}}]}, "full_layer": {"criterion": "By our own criterion the layer is full once further molecules would each gain over 0.7 eV less than the first, on average. That includes 0.2 eV, as its first molecule lies deeper than in the separate calculation on the clean face. The rest is the least limit that we use.", "molecules": 1, "per_nm2": 0.7, "count_by_each_method_among_the_listed_coverages": {"r²SCAN+rVV10": 1, "rev-vdW-DF2": 1, "optB88-vdW": 1, "HSE06-D3(BJ)": 1, "ωB97M-V": 1}}, "values": [{"quantity": "the energy of adding the first molecule", "eV": {"r²SCAN+rVV10": -0.68, "rev-vdW-DF2": -0.6, "optB88-vdW": -0.91, "HSE06-D3(BJ)": -0.81, "ωB97M-V": -0.79}, "agreement": "The slab's 5 methods with dispersion agree on the sign, and span 0.31 eV, or 46% of r²SCAN+rVV10's value."}], "structure": {"about": "The full layer as r²SCAN+rVV10 relaxed it, in Å, without the hydrogens on carbon. The vacuum lies along +z.", "cell_in_the_plane": [[12.05, 0.0], [-0.18, 12.04]], "molecules": ["C 21.67 -2.84 18.70; C 20.81 -1.58 18.57; C 19.32 -1.86 18.74; C 18.43 -0.67 18.41; C 16.95 -1.02 18.36; C 16.06 0.10 17.83; C 14.61 -0.37 17.69; C 13.73 0.58 16.87; P 12.07 -0.06 16.74; O 11.30 0.93 15.75; O 11.96 -1.47 16.34; O 11.46 0.28 18.17; H 10.71 -0.29 18.38"], "atoms_of_the_face_that_they_are_bonded_to": "Si 10.31 0.73 14.47"}, "notes_on_the_results": {"doubts": ["The layer that we call full hides 41% of the face, not counting the face's own groups, and has an opening 6.8 Å wide. Molecules in another form might fill that."]}, "run_times": ["search for a layer's packing with the learned potential PET-MAD and D3(BJ), 3 runs (139 to 199 atoms): 2 to 543 s each on 32 vCPUs (Intel Xeon).", "r²SCAN+rVV10 relaxation, with the learned potential PET-MAD choosing the steps, 2 runs (109 atoms): 33 to 129 s each on 16 vCPUs (Intel Xeon).", "r²SCAN+rVV10 single point, with a search for lower electronic states, 4 runs (109 to 165 atoms): 65 to 141 s each on 16 vCPUs (AMD EPYC, Intel Xeon).", "anneals by molecular dynamics, and relaxations with a learned potential, and not DFT, 2 runs (137 to 165 atoms): 144 to 172 s each on one shared H100.", "r²SCAN+rVV10 start of a relaxation, with the learned potential PET-MAD choosing the steps, 10 runs (137 to 165 atoms): 56 to 180 s each on 16 vCPUs (AMD EPYC, Intel Xeon).", "r²SCAN+rVV10 relaxation of a molecule in the DFT code, with the learned potential PET-MAD choosing the steps (31 atoms): 51 s on 16 vCPUs (AMD EPYC).", "r²SCAN+rVV10 single point of a molecule in the DFT code, with a search for lower electronic states (31 atoms): 38 s on 16 vCPUs (AMD EPYC).", "r²SCAN+rVV10 relaxation of a molecule in the DFT code, with the learned potential PET-MAD choosing the steps (3 atoms): 19 s on 8 vCPUs (AMD EPYC).", "r²SCAN+rVV10 single point of a molecule in the DFT code, with a search for lower electronic states (3 atoms): 18 s on 8 vCPUs (AMD EPYC).", "rev-vdW-DF2 single point, with a search for lower electronic states, 4 runs (109 to 165 atoms): 41 to 168 s each on 16 vCPUs (AMD EPYC, Intel Xeon).", "optB88-vdW single point, with a search for lower electronic states, 4 runs (109 to 165 atoms): 50 to 153 s each on 16 vCPUs (AMD EPYC, Intel Xeon).", "HSE06-D3(BJ) single point, with a search for lower electronic states, 4 runs (109 to 165 atoms): 184 to 297 s each on 16 vCPUs (AMD EPYC, Intel Xeon).", "ωB97M-V single point, with a search for lower electronic states, 4 runs (109 to 165 atoms): 650 to 848 s each on 16 vCPUs (AMD EPYC, Intel Xeon).", "rev-vdW-DF2 single point of a molecule in the DFT code, with a search for lower electronic states (31 atoms): 36 s on 16 vCPUs (AMD EPYC).", "optB88-vdW single point of a molecule in the DFT code, with a search for lower electronic states (31 atoms): 35 s on 16 vCPUs (AMD EPYC).", "HSE06-D3(BJ) single point of a molecule in the DFT code, with a search for lower electronic states (31 atoms): 87 s on 16 vCPUs (AMD EPYC).", "ωB97M-V single point of a molecule in the DFT code, with a search for lower electronic states (31 atoms): 124 s on 16 vCPUs (AMD EPYC).", "rev-vdW-DF2 single point of a molecule in the DFT code, with a search for lower electronic states (3 atoms): 14 s on 8 vCPUs (AMD EPYC).", "optB88-vdW single point of a molecule in the DFT code, with a search for lower electronic states (3 atoms): 14 s on 8 vCPUs (AMD EPYC).", "HSE06-D3(BJ) single point of a molecule in the DFT code, with a search for lower electronic states (3 atoms): 13 s on 8 vCPUs (AMD EPYC).", "ωB97M-V single point of a molecule in the DFT code, with a search for lower electronic states (3 atoms): 38 s on 8 vCPUs (AMD EPYC)."]}